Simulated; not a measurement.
{"formula": "PdClF2", "space_group": "P1", "property": "band gap", "method": {"name": "HSE06, without phonons or spin–orbit coupling", "program": "dft", "known_error": "In our one test on a magnet of a 4d or 5d metal HSE06's gap was about 2 eV wider than the measured one, and in 44 magnetic insulators of 3d metals it missed by 0.7 eV on average."}, "notes": ["Whether the gap is direct is judged in the zone of the magnetic cell, which is twice as large as the crystal's primitive cell and folds its bands.", "The remaining notes are on the crystal's structure and ground state.", "r²SCAN can choose the wrong magnetic order, or give one to a crystal that really has none."], "caution": "The crystal's structure or ground state is in some doubt; see the notes after the results.", "values": {"band_gap_eV": 1.53, "gap_type": "indirect", "least_direct_gap_eV": 1.64}, "structure": {"cell": {"a": 5.288, "b": 5.351, "c": 5.823, "alpha": 93.37, "beta": 115.13, "gamma": 117.94}, "sites": [["Pd", "1a", 0, 0, 0], ["Pd", "1a", 0.038, 0.5289, 0.5005], ["Cl", "1a", 0.5003, 0.4462, 0.2379], ["Cl", "1a", 0.8041, 0.2353, 0.735], ["F", "1a", 0.147, 0.905, 0.7676], ["F", "1a", 0.1492, 0.7806, 0.2391], ["F", "1a", 0.5356, 0.6351, 0.768], ["F", "1a", 0.8763, 0.1131, 0.2408]], "relaxed_in": "r²SCAN", "starting_structure": "a calculated one from the Alexandria database"}, "ground_state": {"method": "r²SCAN", "program": "dft", "energy_above_hull_meV_per_atom": 47, "band_gap_eV": 0.47, "magnetic_order": "antiferromagnetic"}, "notes_on_the_results": {"notes": ["The remaining notes are on the crystal's structure and ground state.", "The crystal's relaxation began in space group Cc with 8 atoms in the primitive cell, and didn't keep that symmetry."]}, "run_times": {"this_property": ["HSE06 single point with band energies (16 atoms, 32 k-points, bands at 4 k-points, spin-polarised): 63 s on 16 vCPUs (Intel Xeon)."]}}